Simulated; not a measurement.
{"formula": "C6H16Br6N4O4Re", "space_group": "P-1", "property": "magnetic ground state among collinear orders", "method": {"name": "r²SCAN+rVV10", "program": "dft", "known_error": "On insulators without a U in our tests, it told rightly whether a magnet has a net moment or is an antiferromagnet in 124 of 135, missed measured ordered moments by 0.4 μB on average, and gave an order to 9 of 22 that really have none. Its competing phases and elements may have used any of our builds. Put on one zero, their energies agreed within 0.13 meV per atom in nine of ten, but about one magnetic run in fifty ended in another state."}, "notes": ["The moments are spins alone, and a site's is that within a sphere whose radius is about 0.4 of its atom's shortest bond.", "A label such as Br1 counts that element's sites, in the structure's order.", "The values with spin–orbit coupling rest on a further run, with no atom moved and the spins started along c. All the others leave it out.", "Without a U, the gap in r²SCAN+rVV10 of a compound with moments on an open d shell can be several times too narrow.", "With spin–orbit coupling a gap in r²SCAN+rVV10 is usually too narrow, so it needn't be nearer the real one than the gap without.", "The magnetic orders were compared without spin–orbit coupling, which is strong on Re, and can change which is lowest."], "caution": "Some of these results are doubtful; see the notes after them.", "values": {"magnetic_order": "ferromagnetic", "kind_of_order_is_decided_in_this_method": false, "net_moment_μB_per_formula_unit": 3.0, "magnetisation_T": 0.075, "site_moments_μB": {"Re": 1.98, "Br1": 0.04, "Br2": 0.03, "Br3": 0.03}, "with_spin_orbit": {"sizes_of_spin_moments_μB": {"Re": 1.93}, "net_spin_moment_μB_per_formula_unit": 2.94}, "without_it_on_the_same_k_points": {"sizes_of_spin_moments_μB": {"Re": 1.98}, "net_spin_moment_μB_per_formula_unit": 3.0}, "list_of_orders": [{"order": "spins opposed in all of the Re–Re pairs at 7.92 Å, none at 8.33 Å and all at 8.51 Å", "energy_meV_per_magnetic_atom": -0.8}, {"order": "spins opposed in all of the Re–Re pairs at 7.92 Å, all at 8.33 Å and all at 8.51 Å", "energy_meV_per_magnetic_atom": -0.7}, {"order": "spins opposed in all of the Re–Re pairs at 7.92 Å, none at 8.33 Å and none at 8.51 Å", "energy_meV_per_magnetic_atom": -0.7}, {"order": "spins opposed in none of the Re–Re pairs at 7.92 Å, none at 8.33 Å and all at 8.51 Å", "energy_meV_per_magnetic_atom": -0.4}, {"order": "parallel spins", "energy_meV_per_magnetic_atom": 0}]}, "structure": {"cell": {"a": 8.505, "b": 8.329, "c": 7.917, "alpha": 112.53, "beta": 110.8, "gamma": 95.59}, "sites": [["N", "2i", 0.3317, 0.6057, 0.559], ["N", "2i", 0.4654, 0.6654, 0.395], ["H", "2i", 0.1683, 0.5774, 0.8716], ["H", "2i", 0.1685, 0.7851, 0.5484], ["H", "2i", 0.2757, 0.4309, 0.8528], ["H", "2i", 0.3466, 0.1666, 0.8565], ["H", "2i", 0.2959, 0.5591, 0.6481], ["H", "2i", 0.3397, 0.8603, 0.3347], ["H", "2i", 0.522, 0.3162, 0.9662], ["H", "2i", 0.4508, 0.324, 0.6693], ["Re", "1a", 0, 0, 0], ["C", "2i", 0.2677, 0.7327, 0.5077], ["C", "2i", 0.3519, 0.7702, 0.4037], ["C", "2i", 0.4524, 0.5645, 0.4896], ["O", "2i", 0.2665, 0.5442, 0.844], ["O", "2i", 0.4043, 0.2723, 0.8553], ["Br", "2i", 0.0962, 0.1169, 0.3749], ["Br", "2i", 0.059, 0.3181, 0.0416], ["Br", "2i", 0.3096, 0.0012, 0.0488]], "relaxed_in": "r²SCAN+rVV10", "starting_structure": "a measured one from the Crystallography Open Database"}, "ground_state": {"method": "r²SCAN+rVV10", "program": "dft", "energy_above_hull_meV_per_atom": 142}, "notes_on_the_results": {"notes": ["By their coarse meshes of k-points, the list's energies can be several meV off.", "The magnetic order is undecided, since the lowest states are too close to rank with confidence. One of them has opposed spins and no net moment, and the values are for another. The spins lie 7.9 Å or more apart and hardly couple, so they would be paramagnetic at all but the lowest temperatures.", "No state is clearly lower than this one, of those found from 13 collinear starts. The list's distances and energies, per Re, are from rougher runs with fewer k-points, on the structure relaxed from parallel spins. With the full k-points, and relaxed only where that promised a gain, the best other state lies 0.8 meV per Re lower. That is so slight that parallel spins are shown by convention. The gap depends on the order: in r²SCAN+rVV10 and on the same k-points, another state, with opposed spins and no net moment, has a gap that is 0.11 eV wider. The list leaves out further states, from −0.3 up.", "Other spin states of Re were relaxed from the one that is given, of a net 3 μB per Re, with any net moment held. They kept its symmetry, so another distortion could lower them. The state of 1 μB lies 596 meV per Re higher."]}}